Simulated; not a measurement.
{"formula": "Nb3Sb2Te5", "space_group": "I-43m", "property": "piezoelectric response", "method": {"name": "r²SCAN, from the Berry phases and stresses of strained cells, the Born charges and the vibrations at Γ, at 0 K", "program": "dft", "known_error": "In our tests of r²SCAN on three crystals like wurtzite, d₃₃ was 2 to 20% from the measured one, and a soft crystal's coefficients, or those whose electrons' and atoms' parts largely cancel, can be much further off."}, "notes": ["The coefficients are the independent ones of one domain, in Voigt's notation, with x along a and y in the plane of a and b. e is for a held strain, and d for a free crystal.", "The values leave out spin–orbit coupling."], "caution": "Some of these results are doubtful; see the notes after them.", "structure": {"cell": {"a": 9.892}, "sites": [["Nb", "12e", 0.3429, 0, 0], ["Sb", "8c", 0.1659, 0.1659, 0.1659], ["Te", "8c", 0.3368, 0.3368, 0.3368], ["Te", "12d", 0.25, 0.5, 0]], "relaxed_in": "r²SCAN", "starting_structure": "a calculated one from the Materials Project"}, "values": {"largest_longitudinal_e_C_per_m2": 0.06, "largest_longitudinal_d_pC_per_N": 0.4, "largest_shear_d_pC_per_N": 0.7, "size_of_hydrostatic_d_pC_per_N": 0.0, "largest_longitudinal_g_mV_m_per_N": 1.8, "largest_thickness_coupling_k2_percent": 0.0, "largest_shear_thickness_coupling_k2_percent": 0.0, "largest_clamped_film_e31f_C_per_m2": 0.05, "largest_harvesting_figure_GPa": 0.0, "e_C_per_m2": {"e14": -0.05}, "d_pC_per_N": {"d14": -0.7}, "elastic_constants_GPa": {"C11": 178, "C12": 58.9, "C44": 78.3}}, "ground_state": {"method": "r²SCAN", "program": "dft", "energy_above_hull_meV_per_atom": 6, "magnetic_order": "none"}, "notes_on_the_results": {"notes": ["The longitudinal e is largest in size along [111], at −0.06 C/m². Of that, −0.13 comes from the electrons with the atoms held, and +0.07 from the atoms' shifts, to which the vibration at 223 cm⁻¹ (74% Nb, 15% Te and 11% Sb, by kinetic energy) gives +0.08.", "A plate's most nearly longitudinal thickness vibration has a coupling k² of under 0.1%, however the plate is cut. A shear thickness vibration's k² is under 0.1% in any cut.", "In a film that its substrate holds in the plane, the transverse coefficient e₃₁,f, which is the charge on its faces for a stretch in the plane, is up to 0.05 C/m² in size, with the film's normal along [001]. With that normal, e₃₁,f is −0.05 C/m² for a stretch along (x, y, z) = (0.71, 0.71, 0.00), against +0.05 for one across that. Of the −0.05, −0.11 comes from the electrons with the atoms held, and +0.06 from the atoms' shifts, to which the vibration at 223 cm⁻¹ (74% Nb, 15% Te and 11% Sb, by kinetic energy) gives +0.07. The harvesting figure e₃₁,f²/ε is under 0.1 GPa.", "In size, the largest longitudinal d is 0.4 pC/N, along [111]. The largest voltage coefficient g of a plate with electrodes on its faces, which is d over the free crystal's permittivity, both along its normal, is 1.8 mV m/N, along [111]. The largest shear coefficient of any cut is 0.7 pC/N in size, with the field along [001], and the shear in the plane normal to the field. The crystal isn't polar, so an equal pressure on all sides gives no polarisation.", "No total e here reaches 0.1 C/m², and two programs' values can differ by 0.02 C/m², so e and the figures that follow from it are rough.", "The remaining notes are on the crystal's structure and ground state.", "Without spin–orbit coupling, a narrow gap in r²SCAN of a compound of Sb, Te, Hg or Tl can be too wide as well as too narrow."]}, "run_times": {"this_property": ["r²SCAN DFPT Γ-point phonons, permittivity and Born charges with their ground state (20 atoms, 4×4×4 k-mesh, further k-points of its own for the field's response): 3.5 min on 16 vCPUs (AMD EPYC).", "r²SCAN single point with Berry-phase polarisation, 3 runs (20 atoms, 4×4×4 k-mesh): 2.3 to 3.7 min each on 4 vCPUs (AMD EPYC), summing to 9.5 min.", "Together these used 94 vCPU-minutes."]}}